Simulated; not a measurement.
{"formula": "Ag2Ti4O9", "space_group": "C2/m", "property": "point defect", "of": {"defect": "N on O's site", "site": ["O", "4i", 0.3881, 0, 0.5509]}, "method": {"name": "HSE06 supercell at one k-point, with the atoms held where r²SCAN left them after a search in PBEsol, and corrected for its size", "program": "VASP 6.6.1, with our DFT code for the band gap and the permittivities, and pydefect 0.10.1 for the correction", "known_error": "Only two deep acceptors' levels were checked, which were 0.06 and 0.13 eV deeper than measured."}, "notes": ["Only the nearest neighbours are listed, so longer bonds may be left out.", "In such a compound of Ti, HSE06's gap may be too wide as well as too narrow, and the levels' depths err with it.", "The remaining notes are on the crystal's structure and ground state.", "r²SCAN puts Cu's and Ag's filled d levels too high, so such a compound's gap is typically 0.8 to 1.5 eV too narrow, and can close."], "caution": "Some of these results are doubtful; see the notes after them.", "structure": {"cell": {"a": 17.57, "b": 3.721, "c": 12.132, "beta": 110.14}, "sites": [["Ag", "4i", 0.0187, 0, 0.3801], ["Ag", "4i", 0.0597, 0, 0.1585], ["Ti", "4i", 0.2564, 0, 0.8363], ["Ti", "4i", 0.3017, 0, 0.6086], ["Ti", "4i", 0.3454, 0, 0.3821], ["Ti", "4i", 0.3853, 0, 0.1445], ["O", "4i", 0.1439, 0, 0.8436], ["O", "4i", 0.1873, 0, 0.6332], ["O", "4i", 0.229, 0, 0.4209], ["O", "4i", 0.2709, 0, 0.2057], ["O", "4i", 0.3188, 0, 0.9817], ["O", "4i", 0.3437, 0, 0.7665], ["O", "4i", 0.3881, 0, 0.5509], ["O", "4i", 0.4306, 0, 0.3354], ["O", "4i", 0.4813, 0, 0.1366]], "relaxed_in": "r²SCAN", "starting_structure": "a calculated one from the Materials Cloud three-dimensional crystals database, as copied in the data set Massive Atomic Diversity"}, "values": {"host_band_gap_eV": 3.17, "stable_charges": null, "transition_levels": [{"charges": "0/-1", "above_valence_band_eV": null, "below_conduction_band_eV": null}]}, "ground_state": {"method": "r²SCAN", "program": "our DFT code", "energy_above_hull_meV_per_atom": 20, "magnetic_order": "none"}, "notes_on_the_results": {"notes": ["Charges from +1 to −1 were calculated, in a supercell of 90 atoms whose images lie 10.4 Å apart. There, at one mean-value k-point, away from Γ, VASP relaxed nine defect structures with PBEsol, and then, with r²SCAN, the best at each charge that the defect held. A relaxation stops, often at its first step in the second functional, once it is predicted to gain under 4 meV more in the first or 8 meV in the second, and that gain is counted. One that runs out of steps may have up to 50 meV left. The size correction (after Kumagai and Oba) uses a static permittivity of 14 to 24 by axis. Of three sites it is on the one that is lowest at a charge of −1, by 0.31 and 0.64 eV in PBEsol. Its other charges were started only there, and on another site its levels may differ. Of the nine sites that O has, only three were calculated.", "VASP then ran HSE06 on two of the defect's structures and on the perfect cell, with the atoms held. Those are the states that were stable in r²SCAN or might become so, and the hybrid hasn't tested any other charge. The valence-band top is the perfect cell's highest level, moved by r²SCAN's step from its k-point to the true top, and the gap of 3.2 eV is HSE06's by our DFT code.", "The study in r²SCAN has these doubts. A hole traps itself beside it by 0.43 eV, and in the perfect crystal by 0.45 eV, so the defect hardly binds it, and the energy and levels at a charge of 0 aren't counted. The hybrid ran only on its structures, so a level beside a charge of 0 isn't settled here either.", "As the Fermi level rises through the gap, the defect's charge seems to go from 0 to −1. (0/−1) isn't settled, and came out 0.37 eV above the valence-band top and 2.80 eV below the conduction-band bottom. No positive state was found to be stable in the gap (but no starting structure put a second hole into the first one's distortion).", "Counting from the valence-band top, the study from r²SCAN's energies, in the same gap, has (0/−1) at 0.43 eV. That study's energy at a charge of 0 isn't plain r²SCAN's, whose self-interaction tends to spread a carrier. The trapped hole's energy is taken from its orbital, as calculated in the same structure without that carrier. Not all of that study's levels are settled.", "At a charge of −1, it has 2 Ti at 1.87 to 1.90 Å and 2 Ag at 2.24 Å, where O had 2 Ti at 1.88 to 1.92 Å and 2 Ag at 2.43 Å. At a charge of 0, with one unpaired electron and 63% of the atoms' spin on one Ag and one N, it has 2 Ti at 1.91 to 1.96 Å and 2 Ag at 2.18 to 2.28 Å, where O had 2 Ti at 1.88 to 1.92 Å and 1 Ag at 2.43 Å.", "With self-interaction taken out, the study in r²SCAN traps a hole 0.43 eV from the valence-band top, at a charge of 0. Methods can differ by half an eV or more on such a carrier, even on one structure."]}, "run_times": {"this_property": ["Our DFT code, r²SCAN single point (30 atoms, 36 k-points): 19 s on 4 vCPUs (Intel Xeon).", "Our DFT code, HSE06 single point with band energies (30 atoms, 36 k-points, bands at 2 k-points): 6.9 min on 16 vCPUs (Intel Xeon).", "Our DFT code, r²SCAN single point with band energies (30 atoms, 60 k-points, bands at 4 k-points): 11 s on 16 vCPUs (Intel Xeon).", "Our DFT code, r²SCAN DFPT Γ-point phonons, permittivity and Born charges with their ground state (30 atoms, 60 k-points, 80-point k-mesh for the field's response in a reduced basis): 2.3 h on 16 vCPUs (AMD EPYC).", "pydefect, finite-size charge corrections, 14 runs: 2 to 3 s each on 4 vCPUs, summing to 33 s.", "Its runs, timed or not, include those on the perfect crystal, and the semilocal search for the defect's structures."]}}